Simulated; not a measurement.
{"formula": "LaMgPtZn2", "space_group": "Imm2", "property": "orbital make-up of the electronic states", "method": {"name": "r²SCAN, with Löwdin's projections of the states", "program": "our DFT code", "known_error": "In our tests on 61 crystals, our DFT code and VASP agreed within 0.05 eV on a centre and 1 point on a share nine times in ten, but another choice of orbitals often changes a share by 10 to 60% of itself, and typically moves a centre by 0.1 eV, or by 0.3 for an early metal's d and 0.7 for a metal's p."}, "notes": ["Our DFT code projects the states on free atoms' orbitals, made orthogonal by Löwdin's method, and our own script averages over energy, so counts and shares are approximate.", "A shell's centre is the mean energy of the middle 80% of its filled states, over all its element's atoms, and its marks are the means around their 10% and 90% points. Its count includes its share of the bonds, so a formally empty shell has one too.", "In our tests against measurement (in arXiv:1505.05245 and arXiv:2007.11150), r²SCAN put the d states of Zn and Cd 1.6 to 3.2 eV too high.", "Energies are from the Fermi level, and states are counted down to −12 eV, or −17 for La 5d and Zn 3d. A shell may have gaps between its marks, so its centre is a mean and needn't be a level. Weight in a distant band can pull a mark far out, and the centre too.", "Densities of states are of both spins, and are converged to about 5%, except beside narrow peaks and in dips. Those at the Fermi level are averaged over about 0.1 eV, so beside a steep edge they take in its tail.", "The d shell of La is wide enough to take in part of the neighbours' states, so its weight in the filled states and at the Fermi level can be too high.", "The f shell of La is empty in the free atom, so its count is mixed in from other states, and its weight in the filled states and at the Fermi level depends much on the projection.", "These states are calculated without spin–orbit coupling, which would split Pt 5d."], "caution": "Some of these results are doubtful; see the notes after them.", "structure": {"cell": {"a": 4.05, "b": 4.139, "c": 12.227}, "sites": [["La", "2a", 0, 0, 0], ["Mg", "2b", 0, 0.5, 0.2389], ["Pt", "2a", 0, 0, 0.5942], ["Zn", "2a", 0, 0, 0.382], ["Zn", "2b", 0, 0.5, 0.7409]], "relaxed_in": "r²SCAN", "starting_structure": "a calculated one from the Alexandria database"}, "values": {"filled_shells": {"La 5d": {"electrons_per_atom": 2.5, "centre_eV": -2.45, "lower_mark_eV": -5.5, "upper_mark_eV": -0.3}, "La 4f": {"electrons_per_atom": 0.2, "centre_eV": -1.91, "lower_mark_eV": -4.3, "upper_mark_eV": -0.2}, "Pt 5d": {"electrons_per_atom": 9.2, "centre_eV": -3.44, "lower_mark_eV": -4.4, "upper_mark_eV": -2.5}, "Zn 3d": {"electrons_per_atom": 10.0, "centre_eV": -7.44, "lower_mark_eV": -7.7, "upper_mark_eV": -7.1}}, "states_at_the_fermi_level_per_eV_per_atom": 0.56, "mean_states_per_eV_per_atom_in_ranges_from_the_fermi_level": {"−1.5 to 0 eV": 0.43, "−0.3 to 0 eV": 0.54, "0 to 0.3 eV": 0.55, "0 to 1.5 eV": 0.53}, "shares_at_the_fermi_level_percent": {"La 5d": 35, "Pt 5d": 7, "La 4f": 4, "Zn 3d": 1, "the rest": 53}, "states_at_the_fermi_level_per_eV_per_atom_of_its_element": {"La 5d": 0.99, "La 4f": 0.12, "Pt 5d": 0.19, "Zn 3d": 0.008}}, "ground_state": {"method": "r²SCAN", "program": "our DFT code", "energy_above_hull_meV_per_atom": 43, "magnetic_order": "none"}, "notes_on_the_results": {"notes": ["Within 1.5 eV of the Fermi level the density of states, per eV and atom and averaged over about 0.1 eV, is highest (0.62) at +0.75 eV. Within 1.5 eV of the Fermi level it is lowest (0.27) at the lower end of that range.", "The rest of the states lies in shells that aren't named, such as most elements' outer s, or in no orbital, as between the atoms. At the Fermi level it is so large that the named shells are a poor description. Most metals' empty p shells aren't projected on, so their neighbours' counts and shares take in part of that weight."]}, "run_times": {"this_property": ["Our DFT code, r²SCAN single point with density of states (5 atoms, 9×9×9 k-mesh, 17×17×17 k-mesh for the density of states): 31 s on 16 vCPUs (AMD EPYC)."]}}